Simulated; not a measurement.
{"property": "how strain changes a point defect's energies", "host": "WC-type TaN", "formula": "TaN", "defect": "Cr on a site of Ta", "symbol": "Cr_Ta", "method": "Plane-wave PAW DFT in our DFT code, in a supercell of 96 sites with 5×5×4 k-points, Methfessel–Paxton smearing of 0.2 eV and the defect's own symmetry, at 0 K and without vibrations, dispersion or spin–orbit coupling. It started on that site and was rattled and relaxed, and no other site was searched. PBEsol relaxed the atoms to 0.005 eV/Å without strain, and to 0.01 at each strain of the series. r²SCAN and RPBE each moved the atoms again, without strain. Each method has its own lattice and elastic constants, and its cutoff's middle is 510 eV in PBEsol, 570 eV in r²SCAN and 510 eV in RPBE. Each relaxed cell was searched for lower electronic states of that symmetry. A strained one starts from the unstrained structure and magnetic order, so another form may come lower under strain. Dipoles come from the stress less the perfect supercell's, averaged over the defect's own symmetry.", "known_error": "On about 4×4×4 k-points the main method (PBEsol, or RPBE in Fe, Co and Ni) missed 63 measured volumes of solutes and vacancies in elemental metals by just over 25% of their mean size on average, with every clear sign right, which narrowly fails a mark that was set beforehand. It was worst in iron and for both vacancies that were checked, whose contractions came out about twice the measured ones. No compound was checked. The series' departures from straight lines depend on the k-mesh, and are unsure.", "definitions": "Strain and stress are positive in tension. The conventional cell's a lies along x and its b in the plane of x and y, and tensors are listed as xx, yy, zz, yz, xz and xy. The elastic dipole is minus the formation energy's slope in the strain, with the atoms' chemical potentials fixed. The relaxation volume is that energy's slope in the pressure, where 1 Å³ is 6.24 meV/GPa. It's the crystal's change of volume at a fixed number of sites. An atom's listed neighbours are only its nearest, and may leave out bonds that are over about a tenth longer. Under biaxial strain the crystal is a film on the named plane with a free face, and under uniaxial stress a bar along the named direction with free sides, both by linear elasticity.", "notes": ["In this host the slopes under biaxial strain or uniaxial stress may depend on the k-mesh. In three of eight repeats on a finer k-mesh in non-cubic metals, a single defect's slope under biaxial strain or uniaxial stress moved by 12 to 17%, while its volume held."], "host_crystal": {"space_group": "P-6m2", "a_b_c_Å": {"PBEsol": [2.924, 2.924, 2.871], "r²SCAN": [2.936, 2.936, 2.885], "RPBE": [2.964, 2.964, 2.913]}, "volume_per_atom_Å3": {"PBEsol": 10.63, "r²SCAN": 10.77, "RPBE": 11.08}, "bulk_modulus_GPa": {"PBEsol": 359, "r²SCAN": 356, "RPBE": 319}, "elastic_constants_in_PBEsol_GPa": {"C11": 666, "C12": 216, "C13": 156, "C33": 852, "C44": 254, "C66": 225}}, "structure_in_PBEsol": {"point_group_within_0.04_Å": "-6m2", "in_words": "One Cr has 6 N at 2.19 Å, and lies on a site of Ta, which in the perfect crystal has 6 neighbours at a mean 2.22 Å.", "nearest_atoms_Å": ["Cr 0.00 0.00 0.00", "N 0.00 1.67 -1.41", "N 1.45 -0.84 -1.41", "N -1.45 -0.84 -1.41", "N 0.00 1.67 1.41", "N 1.45 -0.84 1.41", "N -1.45 -0.84 1.41"]}, "Bader_charges_and_volumes_in_PBEsol": "Cr +0.98 e and 9.7 Å³; the perfect host's N -1.57 e and 9.6 Å³; the perfect host's Ta +1.57 e and 11.6 Å³", "elastic_dipole_eV": {"PBEsol": [-9.2, -9.2, -14.6, 0.0, 0.0, 0.0], "r²SCAN": [-9.0, -9.0, -14.1, 0.0, 0.0, 0.0], "RPBE": [-7.9, -7.9, -13.1, 0.0, 0.0, 0.0]}, "relaxation_volume_Å3": {"PBEsol": -4.8, "r²SCAN": -4.7, "RPBE": -4.7}, "slopes_of_the_formation_energy": {"meV_per_%_of_biaxial_strain": {"(0 0 1)": {"PBEsol": 130, "r²SCAN": 132, "RPBE": 113}}, "meV_per_%_of_strain_under_uniaxial_stress": {"[1 0 0]": {"PBEsol": 46, "r²SCAN": 47, "RPBE": 40}}}, "agreement_of_the_methods": "Each of the defect's volumes and slopes has 3 methods. Of the 3 that aren't close to zero, they agree on every sign, and their range is a median 14% of the largest size. With PBEsol in VASP at 600 eV, on the same lattice, elastic constants and k-points, the relaxation volume of the defect is -4.9 Å³ against -4.8, which differs by 1% of the host's volume per atom. Its dipole's components change by up to 0.2 eV and its principal values by 0.2, of at most 14.6.", "series_in_PBEsol": {"hydrostatic_pressure": {"volume_change_%": [-1.5, 0.0, 1.5], "pressure_GPa": [5.57, 0.0, -5.19], "defect": {"change_in_formation_energy_meV": [-167, 0, 156], "mean_distance_from_Cr_to_its_6_nearest_N_Å": [2.174, 2.187, 2.202]}}, "biaxial_strain_on_(0 0 1)": {"strain_%": [-2.0, -1.0, 0.0, 1.0, 2.0], "stress_GPa": [-17.87, -8.59, 0.0, 7.93, 15.24], "volume_change_per_unit_strain": 1.63, "defect": {"change_in_formation_energy_meV": [-301, -141, 0, 120, 220], "mean_distance_from_Cr_to_its_6_nearest_N_Å": [2.161, 2.174, 2.187, 2.202, 2.216]}}, "uniaxial_stress_along_[1 0 0]": {"strain_%": [-1.0, 0.0, 1.0], "stress_GPa": [-6.01, 0.0, 5.63], "volume_change_per_unit_strain": 0.58, "defect": {"change_in_formation_energy_meV": [-46, 0, 46], "mean_distance_from_Cr_to_its_6_nearest_N_Å": [2.183, 2.187, 2.193]}}}, "run_times": ["PBEsol relaxation, in our DFT code (96 atoms): 299 s on 32 vCPUs (Intel Xeon).", "PBEsol relaxation and search for lower states of the perfect supercell, in our DFT code (96 atoms): 102 s on 32 vCPUs (AMD EPYC).", "PBEsol relaxation and search for lower states, in our DFT code (96 atoms): 347 s on 32 vCPUs (Intel Xeon).", "PBEsol relaxations and searches for lower states under strain of the perfect supercell, in our DFT code, 3 runs (96 atoms): 244 to 500 s each on 32 vCPUs (AMD EPYC).", "PBEsol relaxations and searches for lower states under strain, in our DFT code, 3 runs (96 atoms): 791 to 2,398 s each on 32 vCPUs (AMD EPYC, AMD EPYC 9755).", "r²SCAN relaxation and search for lower states of the perfect supercell, in our DFT code (96 atoms): 177 s on 32 vCPUs (AMD EPYC).", "r²SCAN relaxation and search for lower states, in our DFT code (96 atoms): 1,011 s on 32 vCPUs (AMD EPYC).", "RPBE relaxation and search for lower states of the perfect supercell, in our DFT code (96 atoms): 99 s on 32 vCPUs (AMD EPYC).", "RPBE relaxation and search for lower states, in our DFT code (96 atoms): 619 s on 32 vCPUs (Intel Xeon)."]}